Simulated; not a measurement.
{"formula": "Y2Ir2Cu", "space_group": "C2/c", "property": "Mössbauer parameters", "of": {"nucleus": "193Ir"}, "method": {"name": "r²SCAN", "program": "dft", "known_error": "These runs use's own PAW data, which differ from the ground state's."}, "notes": ["Spin–orbit coupling is left out, which can move the gradients at and beside Ir. In our tests it moved some heavy elements' by next to nothing, and Bi's in Bi₂Se₃ by over half."], "caution": "The crystal's structure or ground state is in some doubt; see the notes after the results.", "values": {"sites": {"Ir": {"isomer_shift_mm_per_s": 1.76, "quadrupole_splitting_mm_per_s": -5.82, "Vzz_1e21_V_per_m2": -36.0, "asymmetry": 0.55, "Vzz_axis": "towards a neighbouring Ir"}}}, "structure": {"cell": {"a": 9.753, "b": 5.355, "c": 7.803, "beta": 106.3}, "sites": [["Y", "8f", 0.1464, 0.1482, 0.1491], ["Ir", "8f", 0.1337, 0.3554, 0.5107], ["Cu", "4e", 0, 0.6496, 0.25]], "relaxed_in": "r²SCAN", "starting_structure": "a calculated one from the Alexandria database"}, "ground_state": {"method": "r²SCAN", "program": "dft", "energy_above_hull_meV_per_atom": 34, "magnetic_order": "none"}, "notes_on_the_results": {"notes": ["The parameters are for atoms at rest. Velocities are for the γ ray of 73 keV. The splitting has the sign of eQVzz, for the ground level's tabulated quadrupole moment Q of +751 mb (Stone, IAEA, INDC(NDS)-0833, 2021).", "By Löwdin's projections in the DFT code, Ir's d orbitals hold 8.20 electrons, and dxy + dx²−y² − (dxz + dyz)/2 − dz² is +0.18, with z along the axis of Vzz. These counts move charge from anions to cations, so they compare only between sites with like neighbours, and to about 0.03 electron. A positive imbalance makes Vzz more positive, but uneven p orbitals, which aren't counted, often outweigh it.", "The isomer shift is against Ir metal, from the density at the nucleus by a straight line that is fitted to the measured shifts of 7 sites. So few sites make the known error itself unsure, and five of them are complex ions, which we calculated in salts of our own choice.", "The remaining notes are on the crystal's structure and ground state.", "The crystal lies 34 meV per atom above another structure of this formula, one from Alexandria in space group Immm."]}, "run_times": {"this_property": ["r²SCAN single point with electric field gradients (10 atoms, 2,250 k-points): 29 s on 16 vCPUs (AMD EPYC).", "r²SCAN single point with electric field gradients on a coarser k-mesh as a check (10 atoms, 1,008 k-points): 3.9 min on 4 vCPUs (Intel Xeon).", "r²SCAN single point (10 atoms, 486 k-points): 22 s on 16 vCPUs (Intel Xeon).", "Together these used 29 vCPU-minutes."]}}